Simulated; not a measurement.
{"formula": "Ag4TeO5", "space_group": "I4/m", "property": "spin–orbit splittings at the band edges", "method": {"name": "r²SCAN with spin–orbit coupling", "program": "dft", "known_error": "In our tests on 11 semiconductors with no atom heavier than tellurium, r²SCAN's split-off energies were typically 5% under the measured ones (in Carrier and Wei, arXiv:cond-mat/0403409), while its gaps are usually too narrow, and its spin splittings have had only one test against measurement (Sakano et al., arXiv:1205.3005)."}, "notes": ["The bands, and so the gap, were made self-consistent with spin–orbit coupling, with no atom moved.", "The crystal has an inversion, which with time reversal keeps every level twofold, so no band's spins are split.", "Coordinates of k are in the reciprocal axes of the conventional cell.", "The remaining notes are on the crystal's structure and ground state.", "The ground state's two gaps alone don't show whether spin–orbit coupling has inverted the bands.", "r²SCAN puts Cu's and Ag's filled d levels too high, so such a compound's gap is typically 0.8 to 1.5 eV too narrow, and can close."], "structure": {"cell": {"a": 8.395, "c": 3.901}, "sites": [["Ag", "8h", 0.142, 0.3822, 0], ["Te", "2a", 0, 0, 0], ["O", "2b", 0, 0, 0.5], ["O", "8h", 0.0848, 0.7866, 0]], "relaxed_in": "r²SCAN", "starting_structure": "a calculated one from the Alexandria database"}, "values": {"r²SCAN_gap_without_the_coupling_eV": 0.12, "r²SCAN_gap_with_the_coupling_eV": 0.11, "valence_top_at": "zone-boundary point k = (1, 0, 0)", "conduction_bottom_at": "Γ", "valence_spin_splitting_meV": 0, "valence_spin_splitting_coefficient_α_eV_Å": 0, "conduction_spin_splitting_meV": 0, "conduction_spin_splitting_coefficient_α_eV_Å": 0}, "ground_state": {"method": "r²SCAN", "program": "dft", "energy_above_hull_meV_per_atom": 18, "magnetic_order": "none"}, "notes_on_the_results": {"notes": ["Without the coupling, neither edge is a threefold level that lies clear of the other bands, so no split-off energy is given.", "The remaining notes are on the crystal's structure and ground state.", "Another structure of this formula, one from the Materials Project in space group C2/c, lies 8 meV per atom below the crystal."]}, "run_times": {"this_property": ["r²SCAN+SOC single point with band energies (10 atoms, 160 k-points, with a search for the band edges over many further k-points): 11 s on 16 vCPUs (AMD EPYC)."]}}